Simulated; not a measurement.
{"formula": "K2NaLuF6", "space_group": "Fm-3m", "property": "Bader charges", "method": {"name": "r²SCAN, with Bader's analysis of the density", "program": "our DFT code", "known_error": "In our tests on over 100 crystals, our DFT code's and VASP's mean charges of an element differed by 0.01 e in the median, and by about 0.3 e at most, in perchlorates, where our DFT code's match a calculation with all the electrons."}, "notes": ["A Bader charge is not an oxidation state: in a salt it's usually smaller, and in an alloy it also counts how the atoms share the space.", "Our own script averages the atoms' charges, and gives any maximum of the density on a bond between two like atoms of a non-metal or metalloid to those atoms.", "The remaining notes are on the crystal's structure and ground state.", "r²SCAN puts Lu's filled 4f levels above fluorine's 2p band, so a fluoride's gap can be too narrow in r²SCAN. In our tests two Lu fluorides' gaps lay 1.2 to 1.3 eV under those with Y in place of Lu, against 0.2 to 0.3 in HSE06.", "The gap of a halide in r²SCAN is typically 25 to 35% too narrow, by our tests."], "values": {"mean_charges_e": {"K": 0.91, "Na": 0.9, "Lu": 2.31, "F": -0.84}, "mean_basin_volumes_Å3": {"K": 20.8, "Na": 7.3, "Lu": 11.4, "F": 16.9}}, "structure": {"cell": {"a": 8.648}, "sites": [["K", "8c", 0.25, 0.25, 0.25], ["Na", "4a", 0, 0, 0], ["Lu", "4b", 0.5, 0.5, 0.5], ["F", "24e", 0.2557, 0, 0]], "relaxed_in": "r²SCAN", "starting_structure": "a calculated one from the Open Quantum Materials Database"}, "ground_state": {"method": "r²SCAN", "program": "our DFT code", "energy_above_hull_meV_per_atom": 30, "magnetic_order": "none"}, "notes_on_the_results": {"notes": ["The remaining notes are on the crystal's structure and ground state.", "Another structure of this formula, one built by analogy with a form of K₂NaInF₆, in space group P2_1/c, lies 18 meV per atom below the crystal."]}, "run_times": {"this_property": ["Our DFT code, r²SCAN single point with Bader charges (10 atoms, 6×6×6 k-mesh): 14 s on 4 vCPUs (Intel Xeon)."]}}